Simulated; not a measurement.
{"formula": "Cu2HgSiSe4", "space_group": "I-42m", "property": "Seebeck coefficient against doping and temperature", "of": {"carriers": "electrons"}, "method": {"name": "Boltzmann equation at a constant relaxation time, on r²SCAN's bands with spin–orbit coupling", "program": "The DFT code and BoltzTraP2 26.3.1", "known_error": "In our tests on 18 doped crystals with gaps under 1 eV in r²SCAN, it missed 76 measured coefficients by 24 μV/K in the median, and nine in ten by under 100."}, "notes": ["BoltzTraP2 interpolated the bands from 183 k-points that symmetry leaves distinct, and misses further points near the edges by about 2 meV.", "The undoped values hang on the gap, and the coefficient above all on the assumption that electrons and holes have the same relaxation time. At 300 K they hold only for a perfect crystal, since a real one's defects can outnumber so few carriers.", "Each mass is that of one parabolic band with as many electrons and the same conductivity or Seebeck coefficient. Those are of the electrons alone, and count the undoped crystal's own among them.", "The values without an axis are for grains of all orientations side by side.", "While one sign of carrier conducts, the coefficient depends on how the relaxation time changes with energy, and not on its length. The second set of values has scattering in proportion to the density of states, which in doped crystals missed measurements by more, nearly always falling short, and sometimes had the wrong sign.", "Doping only moves the Fermi level in the static crystal's bands, which is crude at 10²¹ per cm³. Phonon drag and polarons are left out, and whether the crystal can be so doped or so heated isn't calculated.", "The remaining notes are on the crystal's structure and ground state.", "r²SCAN puts Cu's and Ag's filled d levels too high, so such a compound's gap is typically 0.6 to 1.1 eV too narrow, and can close."], "caution": "Some of these results are doubtful; see the notes after them.", "values": {"net_doping_per_cm3": [1e+18, 1e+19, 1e+20, 1e+21], "seebeck_coefficient_microvolt_per_K": {"300 K": [-159, -60, -54, null], "600 K": [-147, -124, -98, null], "900 K": [-114, -148, -136, null]}, "seebeck_coefficient_with_scattering_by_density_of_states_microvolt_per_K": {"300 K": [-90, -10, 16, null], "600 K": [-114, -36, 25, null], "900 K": [-81, -56, 15, null]}, "seebeck_coefficient_by_axis_microvolt_per_K": {"a": {"300 K": [-161, -62, -60, null], "600 K": [-152, -130, -108, null], "900 K": [-128, -162, -148, null]}, "c": {"300 K": [-154, -55, -34, null], "600 K": [-136, -109, -60, null], "900 K": [-81, -112, -85, null]}}, "conductivity_over_relaxation_time_1e18_per_ohm_m_s": {"300 K": [0.33, 2.1, 12, null], "600 K": [0.6, 2.0, 11, null], "900 K": [1.7, 2.3, 11, null]}, "conductivity_over_relaxation_time_by_axis_1e18_per_ohm_m_s": {"a": {"300 K": [0.33, 2.2, 13, null], "600 K": [0.62, 2.1, 13, null], "900 K": [1.8, 2.5, 13, null]}, "c": {"300 K": [0.33, 2.0, 7.7, null], "600 K": [0.58, 1.8, 7.1, null], "900 K": [1.5, 1.9, 6.4, null]}}, "undoped_seebeck_coefficient_microvolt_per_K": {"300 K": -263, "600 K": -129, "900 K": -108}, "undoped_seebeck_coefficient_with_scattering_by_density_of_states_microvolt_per_K": {"300 K": -284, "600 K": -130, "900 K": -84}, "undoped_seebeck_coefficient_by_axis_microvolt_per_K": {"a": {"300 K": -266, "600 K": -135, "900 K": -121}, "c": {"300 K": -257, "600 K": -118, "900 K": -75}}, "undoped_conductivity_over_relaxation_time_1e18_per_ohm_m_s": {"300 K": 0.029, "600 K": 0.51, "900 K": 1.7}, "undoped_conductivity_over_relaxation_time_by_axis_1e18_per_ohm_m_s": {"a": {"300 K": 0.029, "600 K": 0.51, "900 K": 1.8}, "c": {"300 K": 0.03, "600 K": 0.49, "900 K": 1.4}}, "undoped_carriers_of_each_sign_per_cm3": {"300 K": 7.2e+16, "600 K": 1.8e+18, "900 K": 8.5e+18}, "fermi_level_above_the_conduction_band_bottom_eV": {"300 K": [0.04, 0.18, 0.44, null], "600 K": [0.04, 0.16, 0.42, null], "900 K": [0.09, 0.14, 0.38, null]}, "conductivity_mass_in_electron_masses": {"300 K": [0.085, 0.13, 0.24, null], "600 K": [0.12, 0.15, 0.25, null], "900 K": [0.17, 0.18, 0.27, null]}, "seebeck_mass_in_electron_masses": {"300 K": [0.067, 0.094, 0.39, null], "600 K": [0.087, 0.11, 0.38, null], "900 K": [0.15, 0.17, 0.38, null]}, "highest_power_factor_over_relaxation_time_1e10_W_per_m_K2_s": {"300 K": 4.1, "600 K": 14, "900 K": 26}, "doping_at_that_power_factor_per_cm3": {"300 K": 2e+20, "600 K": 2e+20, "900 K": 2e+20}, "seebeck_coefficient_at_that_power_factor_microvolt_per_K": {"300 K": -48, "600 K": -85, "900 K": -110}, "with_a_coefficient_of_at_least_100_microvolt_per_K": {"highest_power_factor_over_relaxation_time_1e10_W_per_m_K2_s": {"300 K": 0.86, "600 K": 4.7}, "doping_at_that_power_factor_per_cm3": {"300 K": 2e+18, "600 K": 3e+19}, "seebeck_coefficient_at_that_power_factor_microvolt_per_K": {"300 K": -123, "600 K": -100}}, "gap_of_these_bands_eV": 0.2}, "structure": {"cell": {"a": 5.754, "c": 10.88}, "sites": [["Cu", "4d", 0, 0.5, 0.25], ["Hg", "2a", 0, 0, 0], ["Si", "2b", 0, 0, 0.5], ["Se", "8i", 0.2211, 0.2211, 0.3674]], "relaxed_in": "r²SCAN", "starting_structure": "a calculated one from the Alexandria database"}, "ground_state": {"method": "r²SCAN", "program": "dft", "energy_above_hull_meV_per_atom": 0, "magnetic_order": "none"}, "notes_on_the_results": {"notes": ["The undoped crystal's own electrons and holes change the coefficient by 10 μV/K or more up to 10¹⁸ per cm³ at 600 K and up to 10¹⁹ at 900 K, and the second set's often at heavier doping and lower temperature too. Those values hang on the gap, and on giving electrons and holes the same relaxation time. r²SCAN usually makes a gap too narrow. HSE06 gives these bands a gap of 0.88 eV.", "The bands have a gap of 0.20 eV, against a gap of 0.23 eV without spin–orbit coupling.", "Within 0.3 eV of their bottom, the conduction bands have minima at Γ (one valley).", "A null Seebeck coefficient at one doping is where the Fermi level would lie over 0.5 eV beyond the gap, which wasn't calculated.", "The highest power factor is sought among the dopings of 10¹⁷ to 10²¹ per cm³ that give the coefficient the carriers' own sign, and leave the Fermi level within 0.5 eV of the gap. At 300, 600 and 900 K it is still rising at one of those limits. At 300 and 600 K its coefficient is under 100 μV/K in size, so the carriers' own conduction of heat would leave a poor thermoelectric."]}, "run_times": {"this_property": ["r²SCAN+SOC single point with band energies, 4 runs (8 atoms, 5×5×5 k-mesh): from 12 s (bands at 16 k-points) to 36 s (bands at 95 k-points) on 16 vCPUs (AMD EPYC), summing to 75 s.", "BoltzTraP2, band interpolation and Boltzmann transport (8 atoms, 12 bands, 183 irreducible k-points): 12 s on 4 vCPUs (AMD EPYC).", "BoltzTraP2, band interpolation and search for valleys (8 atoms, 12 bands, 183 irreducible k-points): 10 s on 4 vCPUs (AMD EPYC).", "Together these used 21 vCPU-minutes."]}}